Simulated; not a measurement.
{"formula": "LiAsSe2", "space_group": "Cc", "property": "effective masses", "method": {"name": "r²SCAN without spin–orbit coupling or phonons, as the bare bands' conductivity masses, averaged over each edge's carriers at 300 K", "program": "The DFT code and BoltzTraP2 26.3.1", "known_error": "In our tests against HSE06 with spin–orbit coupling, r²SCAN's mean masses were 8% off for the electrons of 12 semiconductors and 13% off for the holes of nine, which were mostly too light."}, "notes": ["A carrier's mass is the harmonic mean over directions.", "The distance to the next band is the least at one k-point, among the states within 0.1 eV of the edge.", "Coordinates of k are in the reciprocal axes of the conventional cell."], "caution": "The crystal's structure or ground state is in some doubt; see the notes after the results.", "structure": {"cell": {"a": 12.48, "b": 5.612, "c": 5.637, "beta": 112.72}, "sites": [["Li", "4a", 0, 0.2323, 0], ["As", "4a", 0.2155, 0.283, 0.6711], ["Se", "4a", 0.0136, 0.2634, 0.5193], ["Se", "4a", 0.2574, 0.2869, 0.2768]], "relaxed_in": "r²SCAN", "starting_structure": "a measured one from the Crystallography Open Database"}, "values": {"electron_mass_mₑ": 0.36, "electron_masses_by_direction_mₑ": {"along b": 0.14, "along c": 1.0, "normal to the bc plane": 3.6}, "electron_density_of_states_mass_mₑ": 1.2, "effective_density_of_conduction_states_at_300_K_per_cm3": 3.3e+19, "conduction_bottom_at": "near k = (0.07, 0.52, −0.02)", "distance_to_the_next_conduction_band_eV": 1.46, "hole_mass_mₑ": 0.8, "hole_masses_by_direction_mₑ": {"along b": 0.54, "at 8° from c": 0.84, "at 8° from the normal to the bc plane": 1.4}, "hole_density_of_states_mass_mₑ": 1.9, "effective_density_of_valence_states_at_300_K_per_cm3": 6.6e+19, "valence_top_at": "near k = (0.39, 0.55, −0.37)", "distance_to_the_next_valence_band_eV": 0.12}, "ground_state": {"method": "r²SCAN", "program": "dft", "energy_above_hull_meV_per_atom": 0, "magnetic_order": "none"}, "notes_on_the_results": {"notes": ["The remaining notes are on the crystal's structure and ground state.", "Learned potentials relaxed some other structures of this formula and put them higher, and DFT didn't calculate them, so one may still be lower.", "At its size, the gap in r²SCAN is typically 20 to 40% too narrow, by our tests, and can be under half the real one."]}, "run_times": {"this_property": ["r²SCAN single point with band energies, 2 runs (8 atoms, 48 k-points): 7 s (bands at 2 k-points) and 18 s (bands at 95 k-points) on 4 vCPUs (AMD EPYC).", "r²SCAN single point with band energies, 4 runs (8 atoms, 48 k-points): from 14 s (bands at 244 k-points) to 19 s (bands at 320 k-points) on 16 vCPUs (AMD EPYC), summing to 66 s.", "BoltzTraP2, band interpolation and Boltzmann transport (8 atoms, 3 bands, 581 irreducible k-points): 9 s on 4 vCPUs (AMD EPYC).", "Together these used 20 vCPU-minutes."]}}